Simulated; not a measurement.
{"formula": "Ba2BN2Br", "space_group": "R-3m", "property": "Bader charges", "method": {"name": "r²SCAN+rVV10, with Bader's analysis of the density", "program": "our DFT code", "known_error": "In our tests on over 100 crystals, our DFT code's and VASP's mean charges of an element differed by 0.01 e in the median, and by about 0.3 e at most, in perchlorates, where our DFT code's match a calculation with all the electrons."}, "notes": ["A Bader charge is not an oxidation state: in a salt it's usually smaller, and in an alloy it also counts how the atoms share the space.", "Our own script averages the atoms' charges, and gives any maximum of the density on a bond between two like atoms of a non-metal or metalloid to those atoms.", "The remaining notes are on the crystal's structure and ground state.", "The gap in r²SCAN+rVV10 is typically 20 to 30% too narrow, by our tests."], "structure": {"cell": {"a": 4.372, "c": 27.261}, "sites": [["Ba", "6c", 0, 0, 0.2529], ["B", "3a", 0, 0, 0], ["N", "6c", 0, 0, 0.0492], ["Br", "3b", 0, 0, 0.5]], "relaxed_in": "r²SCAN+rVV10", "starting_structure": "a calculated one, made by putting other elements into a structure from the Materials Project or the Crystallography Open Database and relaxing it with the learned potential PET-OMat"}, "values": {"mean_charges_e": {"Ba": 1.52, "B": 2.09, "N": -2.16, "Br": -0.81}, "mean_basin_volumes_Å3": {"Ba": 27.9, "B": 4.5, "N": 24.8, "Br": 40.6}}, "ground_state": {"method": "r²SCAN+rVV10", "program": "our DFT code", "energy_above_hull_meV_per_atom": 0, "magnetic_order": "none"}, "run_times": {"this_property": ["Our DFT code, r²SCAN+rVV10 single point with Bader charges (6 atoms, 338 k-points): 21 s on 4 vCPUs (Intel Xeon)."]}}